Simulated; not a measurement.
{"formula": "Pd7SbTe2", "space_group": "I4/mmm", "property": "orbital make-up of the electronic states", "method": {"name": "r²SCAN, with Löwdin's projections of the states", "program": "our DFT code", "known_error": "In our tests on 61 crystals, our DFT code and VASP agreed within 0.05 eV on a centre and 1 point on a share nine times in ten, but another choice of orbitals often changes a share by 10 to 60% of itself, and typically moves a centre by 0.1 eV, or by 0.3 for an early metal's d and 0.7 for a metal's p."}, "notes": ["Our DFT code projects the states on free atoms' orbitals, made orthogonal by Löwdin's method, and our own script averages over energy, so counts and shares are approximate.", "A shell's centre is the mean energy of the middle 80% of its filled states, over all its element's atoms, and its marks are the means around their 10% and 90% points. Its count includes its share of the bonds, so a formally empty shell has one too.", "Energies are from the Fermi level, and states are counted down to −12 eV, or −17 for Sb 5s, Sb 5p, Te 5s and Te 5p. A shell may have gaps between its marks, so its centre is a mean and needn't be a level. Weight in a distant band can pull a mark far out, and the centre too.", "Densities of states are of both spins, and are converged to about 5%, except beside narrow peaks and in dips. Those at the Fermi level are averaged over about 0.1 eV, so beside a steep edge they take in its tail.", "The rest of the states lies in shells that aren't named, such as most elements' outer s, or in no orbital, as between the atoms. Most metals' empty p shells aren't projected on, so their neighbours' counts and shares take in part of that weight.", "These states are calculated without spin–orbit coupling, which would split Sb 5p and Te 5p."], "values": {"filled_shells": {"Pd 4d": {"electrons_per_atom": 9.3, "centre_eV": -3.02, "lower_mark_eV": -5.1, "upper_mark_eV": -1.4}, "Sb 5s": {"electrons_per_atom": 1.6, "centre_eV": -10.27, "lower_mark_eV": -11.3, "upper_mark_eV": -2.8}, "Sb 5p": {"electrons_per_atom": 3.2, "centre_eV": -4.59, "lower_mark_eV": -6.4, "upper_mark_eV": -0.7}, "Te 5s": {"electrons_per_atom": 1.7, "centre_eV": -12.92, "lower_mark_eV": -13.3, "upper_mark_eV": -7.0}, "Te 5p": {"electrons_per_atom": 4.1, "centre_eV": -4.9, "lower_mark_eV": -6.5, "upper_mark_eV": -0.8}}, "states_at_the_fermi_level_per_eV_per_atom": 0.5, "mean_states_per_eV_per_atom_in_ranges_from_the_fermi_level": {"−1.5 to 0 eV": 0.66, "−0.3 to 0 eV": 0.49, "0 to 0.3 eV": 0.54, "0 to 1.5 eV": 0.42}, "shares_at_the_fermi_level_percent": {"Pd 4d": 52, "Te 5p": 21, "Sb 5p": 12, "Te 5s": 3, "Sb 5s": 2, "the rest": 10}, "states_at_the_fermi_level_per_eV_per_atom_of_its_element": {"Pd 4d": 0.37, "Sb 5s": 0.087, "Sb 5p": 0.6, "Te 5s": 0.072, "Te 5p": 0.53}}, "structure": {"cell": {"a": 4.273, "c": 20.304}, "sites": [["Pd", "2a", 0, 0, 0], ["Pd", "4d", 0, 0.5, 0.25], ["Pd", "8g", 0, 0.5, 0.0881], ["Sb", "2b", 0, 0, 0.5], ["Te", "4e", 0, 0, 0.1687]], "relaxed_in": "r²SCAN", "starting_structure": "a calculated one from the Alexandria database"}, "ground_state": {"method": "r²SCAN", "program": "our DFT code", "energy_above_hull_meV_per_atom": 75, "magnetic_order": "none"}, "notes_on_the_results": {"notes": ["Within 1.5 eV of the Fermi level the density of states, per eV and atom and averaged over about 0.1 eV, is highest (1.12) at −1.35 eV. Within 1.5 eV of the Fermi level it is lowest (0.22) at the upper end of that range."]}, "run_times": {"this_property": ["Our DFT code, r²SCAN single point with density of states (10 atoms, 9×9×9 k-mesh, 16×16×16 k-mesh for the density of states): 29 s on 16 vCPUs (AMD EPYC)."]}}